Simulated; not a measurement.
{"formula": "ZnSnP2", "space_group": "I-42d", "property": "the optical frequencies, with the atoms that move in each", "method": {"name": "lattice dynamics at Γ, starting from the crystal as relaxed in vdW-DF2", "program": "VASP 6.6.1", "run_in": "vdW-DF2", "as_run": ["VASP calculated the vibrations at Γ from displacements in vdW-DF2, for the relaxed crystal."], "in_general": "The harmonic frequencies at the zone centre of the primitive cell are calculated in the ground state's own method and magnetic order, for a metal or an insulator. They leave out the longitudinal shift, anharmonicity and the rest of the zone, so they can't show that a crystal is stable. Against 15 or more crystals' measurements, r²SCAN's and HSE06's highest frequency was typically 2 or 3% off, more if soft. Our DFT code gives the force constants, or VASP the forces on displaced atoms, from which our own scripts take them. The scripts impose the crystal's symmetry and the acoustic sum rule, and find the modes."}, "notes": ["VASP calculated the vibrations at Γ from displacements in vdW-DF2, for the relaxed crystal."], "values": {"lowest_optical_vibration_at_Γ_in_cm⁻¹": 79, "highest_vibration_at_Γ_without_the_longitudinal_shift_in_cm⁻¹": 311}, "structure": {"cell": {"a": 5.851, "c": 11.733}, "sites": [["Zn", "4a", 0, 0, 0], ["Sn", "4b", 0, 0, 0.5], ["P", "8d", 0.229, 0.25, 0.125]], "relaxed_in": "vdW-DF2", "starting_structure": "a calculated one from the Materials Project"}, "notes_on_the_results": {"notes": ["Optical vibrations at Γ in cm⁻¹, each with the element that has the largest share of its kinetic energy: 79 (×2, 44% Zn), 89 (54% Zn), 92 (47% Zn), 105 (×2, 44% Zn), 151 (×2, 65% Zn), 180 (51% Sn), 263 (100% P), 264 (100% P), 270 (×2, 82% P), 276 (74% P), 282 (×2, 81% P), 289 (×2, 85% P), 294 (100% P), 309 (91% P), 311 (90% P). In a polar crystal these are the transverse frequencies.", "Each element's frequency in cm⁻¹, if one of its atoms moved in every primitive cell, all in step, with the other atoms held, as a root mean square over sites and directions: Zn 140, Sn 144 and P 266. The root mean square of all the frequencies at Γ, with the three acoustic ones as zero, is 213 cm⁻¹."]}, "run_times": {"this_calculation": ["VASP, vdW-DF2 forces in one displaced cell for Γ phonons, 7 runs (8 atoms, 200 k-points): 2.1 to 5.0 min each on 16 vCPUs, summing to 23 min."]}}